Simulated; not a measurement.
{"formula": "ScB2C2", "space_group": "Pbam", "property": "Seebeck coefficient against doping and temperature", "of": {"carriers": "holes"}, "method": {"name": "Boltzmann equation at a constant relaxation time, on r²SCAN's bands with spin–orbit coupling", "program": "The DFT code and BoltzTraP2 26.3.1", "known_error": "In our tests on six undoped semimetals at 300 K, it had the wrong sign in four, and missed the measured coefficients by 9 to 177 μV/K. In later tests with the DFT code on ScAs and WSi₂, whose bands overlap by over 1 eV, it had the right signs, and missed their small coefficients by up to 7 μV/K. Our only test on a doped crystal whose bands overlap by over 0.1 eV in r²SCAN was Cu₃SbSe₄, which is really a semiconductor, and there it missed measured coefficients by up to 340 μV/K. Our checks add no k-points between the lines that a note describes, so a value can occasionally be off by several times what they show, above all where many bands cross near an edge, as in a supercell."}, "notes": ["Each mass is that of one parabolic band with as many holes and the same conductivity or Seebeck coefficient. Those are of the holes alone, and count the undoped crystal's own among them. The Seebeck mass is null where no such band was found.", "The values without an axis are for grains of all orientations side by side.", "While one sign of carrier conducts, the coefficient depends on how the relaxation time changes with energy, and not on its length. The second set of values has scattering in proportion to the density of states, which in doped crystals missed measurements by more, nearly always falling short, and sometimes had the wrong sign. Among undoped semimetals it had the measured sign in CoSi, NbP, NbAs, TaAs and ScAs, but on r²SCAN's bands not in Fe₂VAl.", "Doping only moves the Fermi level in the static crystal's bands, which is crude at 10²¹ per cm³. Phonon drag and polarons are left out, and whether the crystal can be so doped or so heated isn't calculated."], "caution": "Some of these results are doubtful; see the notes after them.", "values": {"net_doping_per_cm3": [1e+18, 1e+19, 1e+20, 1e+21], "seebeck_coefficient_microvolt_per_K": {"300 K": [-3, -3, -3, -3], "600 K": [-5, -5, -5, -6], "900 K": [-7, -7, -7, -9]}, "seebeck_coefficient_with_scattering_by_density_of_states_microvolt_per_K": {"300 K": [1, 1, 1, 0], "600 K": [2, 2, 2, 2], "900 K": [4, 4, 4, 3]}, "seebeck_coefficient_by_axis_microvolt_per_K": {"a": {"300 K": [-1, -1, -1, -1], "600 K": [0, 0, 0, -1], "900 K": [1, 1, 1, -1]}, "b": {"300 K": [-3, -3, -3, -4], "600 K": [-5, -5, -5, -6], "900 K": [-6, -6, -6, -9]}, "c": {"300 K": [-4, -4, -4, -4], "600 K": [-7, -7, -7, -8], "900 K": [-10, -10, -10, -12]}}, "conductivity_over_relaxation_time_1e18_per_ohm_m_s": {"300 K": [400, 400, 400, 390], "600 K": [400, 400, 400, 390], "900 K": [390, 390, 390, 390]}, "conductivity_over_relaxation_time_by_axis_1e18_per_ohm_m_s": {"a": {"300 K": [290, 290, 290, 290], "600 K": [290, 290, 290, 290], "900 K": [290, 290, 290, 290]}, "b": {"300 K": [280, 280, 280, 270], "600 K": [280, 280, 280, 270], "900 K": [270, 270, 270, 270]}, "c": {"300 K": [630, 630, 630, 610], "600 K": [630, 630, 630, 610], "900 K": [620, 620, 620, 600]}}, "undoped_seebeck_coefficient_microvolt_per_K": {"300 K": -3, "600 K": -5, "900 K": -7}, "undoped_seebeck_coefficient_with_scattering_by_density_of_states_microvolt_per_K": {"300 K": 1, "600 K": 2, "900 K": 4}, "undoped_seebeck_coefficient_by_axis_microvolt_per_K": {"a": {"300 K": -1, "600 K": 0, "900 K": 1}, "b": {"300 K": -3, "600 K": -5, "900 K": -6}, "c": {"300 K": -4, "600 K": -7, "900 K": -10}}, "undoped_conductivity_over_relaxation_time_1e18_per_ohm_m_s": {"300 K": 400, "600 K": 400, "900 K": 390}, "undoped_conductivity_over_relaxation_time_by_axis_1e18_per_ohm_m_s": {"a": {"300 K": 290, "600 K": 290, "900 K": 290}, "b": {"300 K": 280, "600 K": 280, "900 K": 270}, "c": {"300 K": 630, "600 K": 630, "900 K": 620}}, "undoped_carriers_of_each_sign_per_cm3": {"300 K": 6.5e+21, "600 K": 6.5e+21, "900 K": 6.5e+21}, "fermi_level_below_the_valence_band_top_eV": {"300 K": [0.72, 0.72, 0.72, 0.77], "600 K": [0.72, 0.72, 0.72, 0.77], "900 K": [0.72, 0.72, 0.73, 0.77]}, "conductivity_mass_in_electron_masses": {"300 K": [0.8, 0.8, 0.81, 0.89], "600 K": [0.81, 0.81, 0.82, 0.9], "900 K": [0.82, 0.82, 0.83, 0.91]}, "seebeck_mass_in_electron_masses": {"300 K": [null, null, null, null], "600 K": [null, null, null, null], "900 K": [null, null, null, null]}, "overlap_of_these_bands_eV": 2.02}, "structure": {"cell": {"a": 5.266, "b": 10.171, "c": 3.446}, "sites": [["Sc", "4g", 0.1384, 0.1484, 0], ["B", "4h", 0.0131, 0.6888, 0.5], ["B", "4h", 0.1439, 0.9646, 0.5], ["C", "4h", 0.1074, 0.5447, 0.5], ["C", "4h", 0.2026, 0.8091, 0.5]], "relaxed_in": "r²SCAN", "starting_structure": "a calculated one from the Materials Project"}, "ground_state": {"method": "r²SCAN", "program": "dft", "energy_above_hull_meV_per_atom": 4, "magnetic_order": "none"}, "notes_on_the_results": {"notes": ["The undoped crystal's own electrons and holes change the coefficient by 10 μV/K or more up to 10²¹ per cm³ at 300 K, up to 10²¹ at 600 K and up to 10²¹ at 900 K, and the second set's often at heavier doping and lower temperature too. Those values, of which some even have their sign reversed, hang on the overlap, and on giving electrons and holes the same relaxation time. r²SCAN can close a real gap.", "The bands have an overlap of 2.02 eV, against an overlap of 1.96 eV without spin–orbit coupling. A narrow gap or an overlap can change much with the method, and these results with it.", "Within 0.3 eV of their top, the valence bands have maxima at a point near k = (0.47, 0.44, 0.19) (2 valleys, shared by 2 bands), at a point near k = (0.39, 0, 0.12) (4 valleys, 0.09 eV lower) and at a point near k = (0.06, 0, 0.14) (4 valleys, 0.15 eV lower). Here k is in the reciprocal axes of the conventional cell. Valleys with a barrier of under 15 meV between them count as one. Where two bands cross, the interpolation can make the crossing look like a valley.", "The sums count the calculated bands' states within 1.2 eV of the band edges, with BoltzTraP2's limit on the Fermi function's argument (fd._FD_XMAX) set to 60. For the second set, our script finds the mean squared velocity at each energy in bins of 0.005 meV, on up to eight randomly shifted k-meshes.", "BoltzTraP2 interpolated the bands from 2,783 k-points that symmetry leaves distinct, and misses further points in and around the overlap by about 7 meV. The crystal's lattice planes lie up to 10.2 Å apart, so each k-point near a band edge was put on a line of 12 across the zone, at right angles to those planes. As a check, the sums were repeated with lines of half as many, and with a Fourier series that is smoother from one line to the next, and on a coarser mesh of the interpolated bands, each time with other random shifts. That changes the given tables of Seebeck coefficients and conductivities by 5% or less, with a coefficient's size taken as at least 86 μV/K and at most 500.", "If the real crystal has a gap, even HSE06 may leave it too narrow or closed, since the structure was relaxed without one, which can move the bonds that set it.", "The undoped values hang on the overlap, and the coefficient above all on the assumption that electrons and holes have the same relaxation time. At 300, 600 and 900 K the two sets disagree even in its sign, so the bands alone don't settle it.", "No doping that was calculated gives the coefficient the carriers' own sign, so they have no power factor."]}, "run_times": {"this_property": ["r²SCAN+SOC single point with band energies, 12 runs (20 atoms, 270 k-points): from 27 s (bands at 50 k-points) to 2.9 min (bands at 248 k-points) on 16 vCPUs, summing to 20 min.", "BoltzTraP2, band interpolation and Boltzmann transport, 4 runs (20 atoms, 12 bands): from 76 s to 2.8 min (both of those: 2,783 irreducible k-points) on 4 vCPUs (AMD EPYC), summing to 8.2 min.", "BoltzTraP2, band interpolation and search for valleys (20 atoms, 12 bands, 805 irreducible k-points): 29 s on 4 vCPUs (AMD EPYC).", "Together these used 5.8 vCPU-hours."]}}